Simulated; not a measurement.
{"film": "amorphous In–Ga–Zn oxide (In:Ga:Zn = 2:1:2)", "defect": "one added H", "method": "Plane-wave PAW DFT in VASP 6.6.1, with the potentials In_d, Ga_d_GW, Zn, O and H, at 450 eV, in a periodic amorphous cell of about 72 metal atoms, made self-consistent at the one k-point (¼, ¼, ¼). Each run begins with a rough one in PBEsol, which in a charged cell gives a BRMIX warning, as it starts from neutral atoms. Every run is a single point at a structure that r²SCAN relaxed in our DFT code, in a cell that a learned potential had quenched. A defect's structure is a minimum from a search about one site. It needn't be the lowest there, nor its charge the stable one. The cell has one defect for about 100 O, and a uniform background cancels any charge. Its O are matched to the perfect film's by the least movement, which also names any vacant site, and a distance from the defect is from the nearest of that site and its H. r²SCAN and LAK are meta-GGAs, and HSE06 is a screened hybrid. A shift is a core electron's binding energy, as XPS sees it, less its element's mean in the perfect cell. An initial-state shift has no hole, and is that of the depth of r²SCAN's 1s level, for the metals too. A shift with the hole comes from the cost in total energy of taking an electron from one atom's O 1s, In 3d, Ga 2p or Zn 2p shell and out of the cell, while the valence electrons relax, without spin, and the atoms and the other core electrons are held. That cost less the 1s level's depth is set against its mean over eight O, or two atoms of that metal, drawn at random from the perfect cell, and the difference is added to the initial-state shift. A defect's cell is aligned with the perfect one on the levels of the half of the atoms that lie furthest from the defect. The atoms described are any hydroxyl's O, the nearest metal to any H on metal and, where electrons are trapped, the nearby metal or pair of metals whose spheres gain most s electrons in r²SCAN. Beside an H, those must also match the metals that hold the electrons in our DFT code. If that leaves no O or no metal, the most changed one is added, which is that within 4 Å whose 1s level the defect moves most, up or down. In, Ga and Zn count as bonded to O within 2.65, 2.35 and 2.5 Å, and to H within 2.45, 2.2 and 2.25, and H to O within 1.3.", "film's_making": "The film is modelled by 7 cubic, periodic and stoichiometric cells of 161 atoms, with no surface and no hydrogen of their own. A learned potential cooled each from a melt, at 10 K/ps from 1,900 to 700 K, at no pressure. 1 more of this film's cells was dropped for beginning to crystallise. r²SCAN relaxed the cells to zero pressure, though a cube keeps a shear stress of about 1 GPa, and aged them: it put a vacancy (neutral, and +2) or a proton at each O, or a hydride beside each metal atom, relaxed, undid that and relaxed again, and kept any form that was over 0.04 eV lower with no O–O or metal–metal bond. A wider search can still find lower ones. A sputtered or ALD film isn't made so, and its structure may differ.", "known_errors": "An initial-state shift can have the wrong sign beside a defect: in our first 450 or so defects, r²SCAN's hole added 0.4 to 1.0 eV at a hydroxyl, and took 0.3 to 1.0 eV from a metal with trapped electrons, 0.2 ± 0.1 from a hydride's metal and 0.1 ± 0.2 from an O beside a vacancy. Beside a charged defect that was alone, with no free carriers, the shifts would be roughly 0.2 eV higher for each positive charge and lower for each negative one, which can be 100% of them, and that isn't added. The few drawn atoms leave the zero of the shifts with a hole unsure by about 0.04 eV, or 8% of a shift of 0.5 eV. In five defects' cells, a cutoff of 600 eV or four k-points moved r²SCAN's shifts by at most 0.01 eV, or 2% of their mean size. Between gases, such shifts were within about 5% of those of PySCF with all electrons, though each metal had only two or three gases. No larger cell was tried, and no second code has repeated a film.", "lab_check": "Against hydroxyls' measured O 1s shifts in eight crystalline hydroxides and oxyhydroxides, r²SCAN's were 14% (0.16 eV) off on average, mostly too small, which passes our bar of 25%. LAK's and HSE06's were 12% off. In amorphous InGaZnO₄, ZnGa₂O₄ and ZnAl₂O₄, seven separations of O 1s from a metal's line, less the same in that metal's own oxide, were 92% (0.23 eV) off in r²SCAN, which misses that bar, though the sources themselves scatter by 0.1 to 0.3 eV. The shifts of metal–metal bonds in GaSe and InSe had the right sign and were 33% too small, but are too few for a test. No shift at a vacancy or a hydride was checked.", "series": "XPS shifts: added H atoms in amorphous In–Ga–Zn oxide (In:Ga:Zn = 2:1:2)", "cell": {"name": "cell 7, site 159", "atoms_with_no_defect": "In28 Ga14 Zn28 O91", "side_Å": 12.69, "film's_density_g/cm³": 6.03}, "charge": "−1", "hydrogen_is": "a hydroxyl", "atoms_within_4_Å_of_the_defect_or_described_below,_by_their_numbers_in_this_cell,_xyz_in_Å": "H 161: 0.00 0.00 0.00; O 138: -0.94 0.19 0.09; In 27: -1.20 1.25 2.01; Zn 59: -1.63 1.80 -1.13; Zn 42: -2.09 -1.26 -1.12; O 126: 2.09 -0.28 -1.67; O 76: 0.16 2.46 -1.25; O 152: -1.35 -2.57 0.06; Ga 33: 1.48 1.51 -2.05; O 78: 0.66 2.18 1.91; Zn 69: 2.76 -1.22 0.17; O 159: 2.35 -0.53 1.89; O 131: 2.61 2.09 -0.22; O 105: -1.10 -1.24 -2.92; O 98: -0.25 -0.20 3.36; O 81: -2.51 2.43 0.56; O 128: -3.38 0.33 -1.06; In 0: 0.96 -1.28 -3.19; Ga 34: 1.20 -1.35 3.10; In 11: 1.05 3.55 0.28; In 14: 2.80 1.65 1.80; In 9: -1.51 -2.69 2.10; O 146: 0.55 0.88 -3.66; Zn 45: -0.28 -3.84 -0.77; O 109: 0.65 -3.01 2.48; O 153: -3.19 0.51 2.29", "about_this_form": ["Its H is bonded as at charge +1, and metals nearby trap the two further electrons. Except in Ga-rich films with no In, such forms nearly always lie over their site's form at +1 in HSE06, even with the Fermi level at the conduction edge.", "The film doesn't go back once this defect is undone, so its changes include a lasting rearrangement."], "atoms": [{"line": "O 1s of atom 138", "is": "a hydroxyl's O", "neighbours_(and_how_many_O_each_metal_has)": "Zn at 2.13 Å (5 O), In at 2.21 Å (6 O), Zn at 2.21 Å (5 O); H at 0.965 Å", "from_the_defect_Å": 0.96, "in_the_perfect_film": "Zn at 1.91 Å (4 O), In at 1.99 Å (4 O), In at 2.15 Å (6 O)", "moved_from_there_Å": 4.14, "initial-state_shift_in_r²SCAN_eV": 0.33, "of_which_the_change_from_the_perfect_film_eV": 0.8, "shift_with_the_hole_eV": {"r²SCAN": 1.07, "LAK": 1.22, "HSE06": 1.06}}, {"line": "In 3d of atom 9", "is": "a metal with a share of the trapped electrons", "neighbours": "O at 2.05, 2.21 and 2.22 Å; nearest metal Zn at 2.71 Å", "from_the_defect_Å": 3.73, "in_the_perfect_film": "O at 1.99, 2.01, 2.10 and 2.10 Å; nearest metal Zn at 3.15 Å", "moved_from_there_Å": 0.33, "s_electrons_gained_in_r²SCAN": 0.15, "initial-state_shift_in_r²SCAN_eV": 0.17, "of_which_the_change_from_the_perfect_film_eV": 0.08, "shift_with_the_hole_eV": {"r²SCAN": -0.34, "LAK": -0.37, "HSE06": -0.39}}], "other_atoms_within_4_Å": {"columns": "the atom (and its neighbours), its distance from the defect in Å, its initial-state shift in r²SCAN, and the change in that from the perfect film, in eV", "rows": ["In 27 (6 O, was 5 O) 2.65 -0.22 -0.38", "Zn 59 (5 O, was 4 O) 2.68 -0.21 -0.23", "Zn 42 (5 O, was 4 O) 2.69 -0.42 -0.34", "O 126 (In2GaZn) 2.69 0.56 0.08", "O 76 (InGaZn) 2.77 -0.72 -0.30", "O 152 (InZn2) 2.90 -0.47 -0.71", "Ga 33 (5 O) 2.95 -0.14 0.00", "O 78 (In3Zn) 2.97 -0.56 -0.02", "Zn 69 (4 O) 3.02 -0.08 0.14", "O 159 (In2GaZn) 3.07 -0.04 0.15", "O 131 (In2GaZn) 3.35 -0.31 0.04", "O 105 (In2Zn2, was In2Zn) 3.36 -0.22 0.02", "O 98 (InGaZn2) 3.38 -0.02 -0.09", "O 81 (InGaZn2) 3.54 0.25 -0.24", "O 128 (InGaZn2) 3.56 0.04 -0.35", "In 0 (5 O) 3.57 0.30 0.00", "Ga 34 (4 O) 3.59 -0.01 0.01", "In 11 (6 O) 3.71 -0.06 0.04", "In 14 (6 O) 3.72 -0.11 -0.17", "O 146 (In2GaZn) 3.81 -0.05 -0.10", "Zn 45 (4 O) 3.93 0.02 -0.13", "O 109 (In2Ga) 3.95 -0.08 -0.10", "O 153 (In3Ga) 3.96 -0.04 -0.09"]}, "initial-state_shifts_in_r²SCAN_of_the_cell's_90_O_other_than_a_hydroxyl's": {"mean_change_from_the_perfect_film_of_the_13_within_4_Å_eV": -0.13, "greatest_eV": {"here": 0.83, "at_the_same_sites_in_the_perfect_film": 0.9}, "number_over_+0.8_eV": {"here": 1, "at_the_same_sites_in_the_perfect_film": 1}}, "rough_addition_to_the_shifts_beside_the_defect_if_it_were_alone,_with_no_background_or_free_carriers,_as_a_point_charge_in_the_film's_calculated_static_permittivity_eV": -0.2, "mean_seconds_for_one_hole_on_16_vCPUs,_with_the_last_two_starting_from_r²SCAN's_orbitals": {"the start in PBEsol": 202, "r²SCAN": 362, "LAK": 510, "HSE06": 2212}, "run_times": ["r²SCAN ground state, with core levels and field gradients, in VASP, 2 runs (161 to 162 atoms): 599 to 686 s each on 16 vCPUs (AMD EPYC, Intel Xeon).", "single points with a core hole in r²SCAN, then LAK, then HSE06, in VASP, 2 runs (162 atoms): 3,244 to 3,332 s each on 16 vCPUs (AMD EPYC, Intel Xeon).", "LAK ground state, with core levels and field gradients, in VASP (162 atoms): 611 s on 16 vCPUs (AMD EPYC).", "HSE06 ground state, with core levels and field gradients, in VASP (162 atoms): 3,073 s on 16 vCPUs (AMD EPYC)."]}